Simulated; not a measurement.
{"formula": "AgFe2Br6Cl2", "space_group": "P-1", "property": "effective masses", "method": {"name": "r²SCAN+U+rVV10 without spin–orbit coupling or phonons, as the bare bands' conductivity masses, averaged over each edge's carriers at 300 K", "program": "The DFT code and BoltzTraP2 26.3.1"}, "notes": ["A carrier's mass is the harmonic mean over directions.", "The distance to the next band is the least at one k-point, among the states within 0.1 eV of the edge.", "The moments are held in their order, which a real crystal may have lost at 300 K. Another order, even of nearly the same energy, can halve or double a heavy mass.", "Values are capped at 50 mₑ. A heavier mass is only rough, and the interpolation's noise can make it far too light.", "These masses can depend strongly on the U, and with the same U two codes differed by a quarter in one of our tests. Real carriers in such a crystal may hop as small polarons, which are left out.", "The remaining notes are on the crystal's structure and ground state.", "In our tests on five chlorides and bromides, the gap in r²SCAN with a U was up to 1.5 eV too narrow.", "r²SCAN+U+rVV10 can choose the wrong magnetic order, or give one to a crystal that really has none."], "caution": "Some of these results are doubtful; see the notes after them.", "values": {"electron_mass_mₑ": 18, "electron_masses_by_direction_mₑ": {"at 16° from the normal to the ab plane": 10, "at 18° from a": 17, "at 9° from the normal to the ac plane": "over 50"}, "electron_mass_within_layers_mₑ": 26, "electron_density_of_states_mass_mₑ": 9.7, "effective_density_of_conduction_states_at_300_K_per_cm3": 7.6e+20, "distance_to_the_next_conduction_band_of_its_spin_eV": 1.38, "hole_mass_mₑ": 3.7, "hole_masses_by_direction_mₑ": {"at 13° from a": 1.7, "at 12° from the normal to the ac plane": 4.9, "along c": 39}, "hole_mass_within_layers_mₑ": 2.5, "hole_density_of_states_mass_mₑ": 3.8, "effective_density_of_valence_states_at_300_K_per_cm3": 1.8e+20, "distance_to_the_next_valence_band_of_its_spin_eV": 0.12}, "structure": {"cell": {"a": 6.473, "b": 6.572, "c": 9.179, "alpha": 92.19, "beta": 92.48, "gamma": 117.09}, "sites": [["Ag", "1a", 0, 0, 0], ["Fe", "2i", 0.3404, 0.677, 0.7361], ["Br", "2i", 0.0054, 0.3246, 0.1776], ["Br", "2i", 0.3247, 0.9795, 0.1699], ["Br", "2i", 0.3428, 0.3451, 0.8146], ["Cl", "2i", 0.326, 0.6843, 0.5028]], "relaxed_in": "r²SCAN+U+rVV10 (U = 2.5 eV on Fe)", "starting_structure": "a calculated one from the Alexandria database"}, "ground_state": {"method": "r²SCAN+U+rVV10", "program": "dft", "energy_above_hull_meV_per_atom": 85, "magnetic_order": "antiferromagnetic", "kind_of_order_is_decided_in_this_method": false}, "notes_on_the_results": {"notes": ["Electrons: 10.2 mₑ at 16° from the normal to the ab plane, 17.2 at 18° from a and 68 at 9° from the normal to the ac plane, with a harmonic mean of 17.6. Within the layers the mass runs from 16.4 mₑ at 7° from a to 68 at 8° from the normal to the ac plane, with a harmonic mean of 26.3, or 24.6 with the heavier counted as 50. Their density-of-states mass, with all bands and valleys, is 9.70 mₑ. At the edge's own wavevector, the next band of its spin lies 1.54 eV higher. Among the states within 0.1 eV of the edge, that vertical distance falls to about 1.38 eV.", "The gap of these bands, 0.44 eV, is well under HSE06's, 1.06, but HSE06 can overstate the gaps of such compounds, so either may be the nearer.", "The real crystal may be a metal, without these band edges.", "The magnetic cell is twice as large as the crystal's primitive cell. That folds the bands, so the next band can be the same one, brought from another wavevector.", "The remaining notes are on the crystal's structure and ground state.", "The crystal's relaxation began in space group P-3 with 11 atoms in the primitive cell, and didn't keep that symmetry.", "Against the structure on which the magnetic orders were first compared, the lowest one's relaxation strains the crystal by up to 6.1% and shifts atoms by up to 0.15 Å."], "on_the_method": {"known_error": "We have no test on magnets or on bands as narrow as its electrons' and holes', whose masses depend strongly on the functional and the U, and whose real carriers often hop as small polarons."}}, "run_times": {"this_property": ["r²SCAN+U+rVV10 single point with band energies, 6 runs (22 atoms, 144 k-points, spin-polarised): from 51 s (bands at 1 k-point) to 4.7 min (bands at 184 k-points) on 16 vCPUs, summing to 15 min.", "BoltzTraP2, band interpolation and Boltzmann transport (22 atoms, 16 bands, 472 irreducible k-points): 5 s on 4 vCPUs (AMD EPYC).", "Together these used 3.9 vCPU-hours."]}}